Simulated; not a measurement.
{"formula": "ZrCr5P3", "space_group": "P2_1/m", "property": "a calculation that gave no result", "of": {"calculation": "a search for hops corrected by DFT", "settings": {"ion": "P", "by": "interstitial", "directions": 1}}, "method": {"name": "a search for hops corrected by DFT, for the crystal as relaxed in r²SCAN", "program": "UPET 0.3.1, and the DFT code"}, "notes": ["The remaining notes are on the crystal's structure and ground state.", "r²SCAN puts the magnetic metals Cr, Fe and Co too low in energy beside many of their compounds, so one that has been made can seem unstable, most of all where that element is among its competing phases.", "r²SCAN can give a metal moments that are too large, or that the real one lacks, and can choose the wrong order.", "r²SCAN's large moments on Cr made several metals' volumes over 5% too large in our tests."], "structure": {"cell": {"a": 7.07, "b": 3.633, "c": 9.468, "beta": 99.87}, "sites": [["Zr", "2e", 0.1941, 0.25, 0.2789], ["Cr", "2e", 0.088, 0.25, 0.5928], ["Cr", "2e", 0.3723, 0.25, 0.0057], ["Cr", "2e", 0.4598, 0.25, 0.5778], ["Cr", "2e", 0.6828, 0.25, 0.2258], ["Cr", "2e", 0.8633, 0.25, 0.9932], ["P", "2e", 0.087, 0.25, 0.8344], ["P", "2e", 0.5699, 0.25, 0.8275], ["P", "2e", 0.7632, 0.25, 0.492]], "relaxed_in": "r²SCAN", "starting_structure": "a measured one from the Crystallography Open Database"}, "ground_state": {"method": "r²SCAN", "program": "dft", "energy_above_hull_meV_per_atom": 6, "magnetic_order": "antiferromagnetic"}, "notes_on_the_results": {"notes": ["No barrier is given for interstitial P, since DFT didn't settle the saddle in 10 steps from the learned potential's structure. The search ran in the learned potential PET-OMat, in a supercell of 108 atoms that repeats every 9.5 Å, with the crystal's lattice held. The interstitial is neutral, since the crystal is a metal. As the potential relaxes it in this supercell, without DFT, the interstitial can rest in several forms. Form A is a pair of P atoms 2.13 Å apart that share one P1 site. Form B, which is 0.09 eV higher, is at (0.91, 0.25, 0.25), with 4 Cr at 2.13 to 2.28 Å, 1 Zr at 2.41 Å and 3 P at 2.41 to 2.77 Å. Form C, which is 0.14 eV higher, is at (0.47, 0.25, 0.28), with 4 Cr at 2.14 to 2.30 Å, 1 Zr at 2.42 Å and 3 P at 2.41 to 2.66 Å. Form D, which is 0.55 eV higher, is a pair of P atoms 2.11 Å apart that share one P2 site. In r²SCAN, form B is the lowest, and form A is 0.15 eV higher and form C is 0.33 eV higher. Energies are counted from the interstitial's lowest form, and the potential's values, in the same supercell, are in brackets. Those values, all of the potential's other figures below and the lengths of the hops come from structures that the potential relaxed and DFT didn't. The potential's figures are counted from its own lowest form, which it puts 0.09 eV below the one that is lowest in r²SCAN. The interstitial's hop calculated in r²SCAN is one from form B to form A, in which 2 atoms move together, by 1.07 and 1.04 Å, with its saddle at 1.58 eV (0.22). DFT's steps broke off before they had settled the saddle at 1.58 eV, so that energy is only the last step's, and is no result. The potential's own energies, on structures that it relaxed and DFT didn't, give 0.22 eV in this supercell. Taken as they stand, DFT's give a path along b at 1.58 eV. That figure comes from a run that broke down, so it is no result. In the supercell the potential has 0.22 eV for the saddle that limits its own easiest path, and on the same structures, with no atom moved, a second potential, MACE-MPA-0, has 0.17 eV."]}, "run_times": {"this_calculation": ["The learned potential PET-OMat, relaxations and nudged elastic bands for an interstitial's hops, then single points of the smaller cell in MACE-MPA-0 (109 atoms, at least 25 paths, minima and saddles relaxed again with 217 atoms): 3.6 h on 16 vCPUs (AMD EPYC).", "The learned potential PET-OMat, finite-difference Hessian to precondition DFT's steps, 4 runs (109 atoms): 1.9 to 2.0 min each on 4 vCPUs (AMD EPYC), summing to 7.7 min.", "r²SCAN single point, 40 runs (109 atoms, 40 k-points, spin-polarised): 4.1 to 11 min each on 16 vCPUs (AMD EPYC), summing to 4.4 h.", "Together these used 127 vCPU-hours."]}}